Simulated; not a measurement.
{"material": "amorphous HfAl₂O₅", "defect": "O vacancy", "method": "These results are calculated by density functional theory, in the hybrid HSE06 unless a key names another functional. The film is modelled by 6 periodic cells, with no surface, which were chosen from 8 for a low energy and a wide gap. First the learned potential PET-MAD-S 1.6 quenched them from the melt at about 70 K/ps, with springs to keep hot anions from pairing. r²SCAN then aged each by keeping whichever of over 100 local disturbances lowered it, and r²SCAN+rVV10 relaxed it to zero stress. Plain r²SCAN then relaxed its atoms once more. Each site is a random O atom of a cell. The film only relaxes about the defect, and isn't melted or annealed with it. The search can move the defect by a bond or more, and to another place at each charge. Our plane-wave PAW DFT code relaxed each charge at fixed volume and spin, first in r²SCAN (500 eV) from distorted starts and from the neighbouring charges' structures, and then in HSE06 (450 eV) from the best of those, at the k-point (¼, ¼, ¼), with Γ too for the band edges. Spin–orbit coupling and zero-point motion are left out. Charged cells have Kumagai and Oba's correction, and vertical levels that of Gake et al., both in our own code, with the film's dielectric constants from perturbation theory in r²SCAN, at Γ in one to three of its cells.", "known_error": "In our tests, mostly on vacancies, H and main-group guests in oxides and nitrides, a site's thermodynamic level in HSE06 moved by 0.05 eV in VASP at the same structures (root mean square), by 0.2 in a cell four times as large, and by 0.2 with 60% more starts, which moved a mean of six sites by 0.1. Most hardly moved, and a few by 1 eV or more. Those starts moved HSE06's vertical levels by 0.4 eV, and formation energies in both HSE06 and r²SCAN by 0.2, apart from two sites in Si₃N₄. Where we compared them, HSE06's gaps of such cells lay from about 1.5 eV under measured ones (SiO₂ and AlN) to about 1 over (Nb₂O₅), so whether a level near an edge is in a real film's gap isn't settled.", "check_against_measurements": "In HSE06, eleven vertical levels in amorphous oxides were 0.9 eV from measured absorption, photoemission and detrapping energies (root mean square), which misses our bar of 0.6, though an absorption also has the attraction that these leave out. The error in a change was 1.2 eV, against 2.1 for predicting none. HSE06's thermodynamic levels in two silicate glasses failed against redox potentials in melts: under 80% of pairs were in order, and changes were worse than predicting none. A melt compensates each charge and these cells don't, and the errors follow the defect's charge, by about 1 eV for each unit.", "definitions": "A level is the Fermi level at which two relaxed charges are equal in energy, whatever barrier lies between them. A vertical level keeps the atoms of its first charge, and has no attraction between electron and hole. Each method's edges are its own highest filled and lowest empty levels of the same cell with nothing added. They can be tail states, and they and the film's own traps can lie on the miscoordinated atoms that a fast quench leaves. U is the level at which a charge gains an electron less that at which it loses one. It is given only at sites where every carrier is on or beside the defect, so its mean needn't be the difference of the mean levels. A carrier counts as spread if under about half of it lies in a sphere of 15 atoms' volume. So small a cell can't hold a shallow, hydrogen-like state. A state with no unpaired electron is spin-restricted. Each method has its own state of each charge, which is the lowest that it found, except that one with a spread carrier has to be 0.7 eV lower to count, and one with a carrier trapped elsewhere 0.5 eV. Charges that weren't tried can be lower, as the film itself can trap further carriers. A bond is any contact within 0.45 Å of the covalent radii's sum that no third atom bridges at over 80°. Formation energies have the Fermi level at the method's own valence edge, and exchange atoms with O₂ molecules. They leave out what the glass itself gained, where undoing the defect shows a gain. That as first relaxed is of the vacancy where it was made, with no search. An atom's spin or share is that in its Voronoi cell.", "charges_tried": ["+2", "+1", "0", "−1", "−2"], "site": "6 of 12", "place_angstrom": [1.74, 5.21, 10.32], "bonds_of_the_O_that_was_there_in_r2scan": "Al at 1.82, Al at 1.86, Al at 1.97, Hf at 2.21 Å", "the_host_cells_atoms_by_number_of_bonds_in_r2scan": {"Al": {"4": 12, "5": 16}, "Hf": {"5": 1, "6": 6, "7": 6, "8": 1}, "O": {"2": 1, "3": 59, "4": 10}}, "structure_before_relaxing_made_from_the_r2scan_host": {"lattice_angstrom": [[10.791, 0.1, -0.042], [0.098, 10.955, 0.252], [-0.041, 0.252, 10.757]], "positions_angstrom": {"Al1": [6.26, 1.24, 0.0], "Al2": [2.2, 8.17, 2.0], "Al3": [8.25, 2.68, 8.55], "Al4": [1.73, 4.39, 8.65], "Al5": [5.03, 7.85, 1.93], "Al6": [6.22, 3.87, 6.17], "Al7": [8.32, 8.06, 10.44], "Al8": [5.21, 2.36, 2.54], "Al9": [2.79, 6.66, 9.93], "Al10": [5.79, 10.55, 2.61], "Al11": [7.37, 8.32, 4.0], "Al12": [9.44, 3.88, 0.47], "Al13": [7.8, 1.38, 5.52], "Al14": [8.97, 5.98, 2.09], "Al15": [10.79, 7.15, 8.44], "Al16": [3.87, 10.4, 11.01], "Al17": [1.21, 5.73, 1.28], "Al18": [8.58, 11.52, 2.58], "Al19": [5.78, 8.23, 9.68], "Al20": [8.44, 5.61, 4.8], "Al21": [10.71, 4.69, 6.47], "Al22": [3.26, 4.06, 3.18], "Al23": [4.01, 8.1, 4.74], "Al24": [6.09, 8.08, 6.47], "Al25": [4.8, 5.66, 8.22], "Al26": [1.66, 9.48, 9.8], "Al27": [0.92, 7.46, 5.62], "Al28": [5.47, 5.59, 3.84], "Hf29": [10.23, 8.89, 2.64], "Hf30": [9.37, 9.44, 5.95], "Hf31": [7.17, 10.64, 8.34], "Hf32": [10.33, 0.57, 7.71], "Hf33": [10.05, 2.88, 3.55], "Hf34": [2.32, 0.38, 2.7], "Hf35": [3.43, 1.25, 8.37], "Hf36": [2.83, 5.14, 5.9], "Hf37": [5.97, 4.76, 0.58], "Hf38": [10.67, 1.09, 0.13], "Hf39": [4.91, 0.54, 5.57], "Hf40": [1.71, 1.91, 5.59], "Hf41": [2.41, 3.09, 0.57], "Hf42": [7.77, 5.65, 8.47], "O43": [0.86, 5.72, 5.5], "O44": [2.72, 6.77, 0.94], "O45": [7.21, 1.45, 9.35], "O46": [5.57, 7.2, 4.8], "O47": [9.09, 5.53, 6.43], "O48": [10.81, 8.14, 6.98], "O49": [5.6, 0.9, 3.52], "O50": [2.68, 7.49, 5.71], "O51": [5.9, 4.79, 9.34], "O52": [7.29, 10.73, 6.12], "O53": [8.58, 4.13, 9.64], "O54": [1.34, 9.62, 2.91], "O55": [8.56, 1.6, 7.09], "O56": [5.67, 6.25, 2.12], "O57": [6.11, 2.66, 1.03], "O58": [10.48, 11.08, 5.95], "O59": [9.45, 4.78, 3.56], "O60": [13.15, 9.38, 0.61], "O61": [-0.23, 8.3, 4.61], "O62": [5.24, 0.49, 7.6], "O63": [3.12, 10.33, 9.27], "O64": [6.23, 6.52, 7.42], "O65": [3.43, 2.3, 2.33], "O66": [4.63, 0.95, 10.21], "O67": [6.18, 8.89, 2.85], "O68": [10.48, 3.11, 5.49], "O69": [4.88, 9.38, 5.66], "O70": [2.99, 0.43, 4.6], "O71": [7.94, 4.74, 1.31], "O72": [0.72, 7.22, 2.28], "O73": [6.04, 8.93, 8.05], "O74": [3.65, 8.19, 3.02], "O75": [0.9, 1.64, 3.52], "O76": [6.84, 4.92, 4.86], "O77": [8.54, 1.55, 3.9], "O78": [2.66, 2.94, 9.29], "O79": [6.27, 2.23, 5.59], "O80": [9.27, 2.2, 1.54], "O81": [0.21, 5.32, 8.19], "O82": [8.55, 9.76, 3.69], "O83": [9.18, 7.19, 9.13], "O84": [7.08, 11.22, 1.61], "O85": [5.12, 3.91, 3.25], "O86": [10.29, 5.37, 1.04], "O87": [3.62, 1.88, 6.47], "O88": [7.38, 3.86, 7.48], "O89": [9.89, 10.69, 1.68], "O90": [5.02, 8.71, 0.38], "O91": [1.57, 3.71, 6.96], "O92": [3.66, 5.63, 4.08], "O93": [1.4, 7.78, 9.37], "O94": [8.26, 6.88, 3.54], "O95": [2.59, 3.49, 4.71], "O96": [9.1, 9.95, 7.92], "O97": [0.3, 10.55, 9.79], "O98": [7.71, 8.2, 5.74], "O99": [4.42, 7.06, 9.39], "O100": [9.05, 7.74, 1.29], "O101": [0.27, 3.23, 10.95], "O102": [1.8, 1.01, 0.75], "O103": [1.81, 4.34, 2.19], "O104": [6.94, 6.92, 10.24], "O105": [2.96, 5.63, 8.12], "O106": [7.37, 9.47, 10.03], "O107": [9.83, 1.94, 9.12], "O108": [1.49, 0.99, 7.46], "O109": [4.17, 10.64, 2.01], "O110": [4.07, 4.28, 0.65], "O111": [4.7, 4.6, 6.67]}}, "gap_in_hse06_ev": 5.51, "gap_in_r2scan_ev": 4.44, "levels": [{"charges": "+2/+1", "above_valence_edge_in_hse06_ev": 4.78, "below_conduction_edge_in_hse06_ev": 0.73, "above_valence_edge_in_r2scan_ev": 3.91}, {"charges": "+1/0", "above_valence_edge_in_hse06_ev": 3.77, "below_conduction_edge_in_hse06_ev": 1.74, "above_valence_edge_in_r2scan_ev": 3.08}, {"charges": "0/−1", "above_valence_edge_in_hse06_ev": 4.88, "below_conduction_edge_in_hse06_ev": 0.63, "above_valence_edge_in_r2scan_ev": 4.53, "notes_on_hse06": ["Here a carrier lies mainly on the film's atoms beyond the defect's first neighbours at charge −1, in a trap that the film has anyway or that the defect made, or the defect has moved."]}, {"charges": "−1/−2", "above_valence_edge_in_hse06_ev": 5.2, "below_conduction_edge_in_hse06_ev": 0.31, "above_valence_edge_in_r2scan_ev": 3.91, "notes_on_hse06": ["Here a carrier lies mainly on the film's atoms beyond the defect's first neighbours at charge −1, in a trap that the film has anyway or that the defect made, or the defect has moved."]}, {"charges": "+2/0", "above_valence_edge_in_hse06_ev": 4.28, "below_conduction_edge_in_hse06_ev": 1.23, "above_valence_edge_in_r2scan_ev": 3.49}], "vertical_levels": [{"from_charge": "+1", "to_charge": "+2", "above_valence_edge_in_hse06_ev": 2.33, "below_conduction_edge_in_hse06_ev": 3.18}, {"from_charge": "+1", "to_charge": "0", "above_valence_edge_in_hse06_ev": 5.35, "below_conduction_edge_in_hse06_ev": 0.16}, {"from_charge": "0", "to_charge": "+1", "above_valence_edge_in_hse06_ev": 1.93, "below_conduction_edge_in_hse06_ev": 3.58}, {"from_charge": "−2", "to_charge": "−1", "above_valence_edge_in_hse06_ev": 3.22, "below_conduction_edge_in_hse06_ev": 2.29}], "u_by_charge_in_hse06_ev": {"+1": -1.01}, "neutral_formation_energy_as_first_relaxed_in_hse06_ev": 6.39, "neutral_formation_energy_as_first_relaxed_in_r2scan_ev": 6.68, "states_in_hse06": [{"charge": "+2", "unpaired_electrons": 0, "lowest_of_the_charges_tried_at_fermi_levels": "below 4.28 eV", "formation_energy_in_hse06_ev": -2.18, "formation_energy_in_r2scan_ev": -0.3, "correction_included_in_hse06_ev": 0.31, "unpaired_electrons_tried_in_either_method": [0], "starts": {"HSE06": 1, "r²SCAN": 7}, "largest_force_ev_per_angstrom": 0.015, "relaxed_positions_of_atoms_that_moved_over_0.15_angstrom": {"Al4": [1.65, 4.2, 8.65], "Al9": [2.76, 6.85, 9.87], "Al11": [7.23, 8.22, 4.11], "Al12": [9.97, 3.96, 0.09], "Al17": [1.06, 5.68, 1.63], "Al18": [8.37, 11.21, 2.85], "Al22": [3.32, 4.05, 2.98], "Al25": [4.7, 5.67, 8.36], "Hf33": [10.14, 2.9, 3.38], "Hf36": [2.81, 5.1, 5.71], "Hf37": [5.95, 4.73, 0.73], "Hf38": [10.57, 0.88, 0.18], "Hf41": [2.55, 2.96, 0.52], "O44": [2.37, 6.55, 0.82], "O51": [5.82, 4.86, 9.49], "O53": [8.7, 4.23, 9.58], "O54": [1.27, 9.62, 2.7], "O55": [8.71, 1.84, 7.07], "O60": [13.21, 9.19, 0.5], "O68": [10.61, 3.16, 5.35], "O71": [7.78, 4.81, 1.38], "O72": [0.74, 7.16, 2.56], "O78": [2.87, 2.87, 9.3], "O80": [9.92, 2.57, 1.25], "O88": [7.21, 3.89, 7.61], "O89": [9.72, 10.74, 1.82], "O99": [4.37, 7.24, 9.33], "O101": [0.86, 3.97, 10.3], "O102": [1.65, 1.08, 0.78], "O103": [1.64, 4.12, 2.19], "O105": [2.9, 5.46, 8.77], "O107": [9.88, 2.01, 9.25], "O110": [3.9, 4.34, 0.98], "O111": [4.54, 4.68, 6.76]}}, {"charge": "+1", "unpaired_electrons": 1, "carriers": "on or beside the defect", "formation_energy_in_hse06_ev": 2.6, "formation_energy_in_r2scan_ev": 3.61, "correction_included_in_hse06_ev": 0.05, "atoms_with_most_spin": [{"atom": "Al9", "spin": 0.22, "from_where_the_vacancy_was_made_angstrom": 1.8, "bonds": "O at 1.77, O at 1.81, O at 1.87, O at 1.93 Å"}, {"atom": "Al4", "spin": 0.14, "from_where_the_vacancy_was_made_angstrom": 1.9, "bonds": "O at 1.83, O at 1.84, O at 1.87, O at 1.93, O at 2.02 Å"}, {"atom": "Hf41", "spin": 0.14, "from_where_the_vacancy_was_made_angstrom": 2.2, "bonds": "O at 1.98, O at 2.06, O at 2.15, O at 2.17, O at 2.17, O at 2.18 Å"}], "unpaired_electrons_tried_in_either_method": [1], "starts": {"HSE06": 1, "r²SCAN": 17}, "largest_force_ev_per_angstrom": 0.031, "relaxed_positions_of_atoms_that_moved_over_0.15_angstrom": {"Al4": [1.57, 4.2, 8.76], "Al12": [9.67, 4.02, 0.27], "Al17": [1.23, 5.78, 1.52], "Al18": [8.45, 11.23, 2.75], "Hf41": [2.58, 3.11, 0.53], "O44": [2.6, 6.71, 0.87], "O71": [8.04, 4.8, 1.19], "O72": [0.78, 7.23, 2.47], "O78": [2.83, 2.92, 9.29], "O80": [9.74, 2.56, 1.38], "O86": [10.41, 5.46, 0.99], "O89": [9.86, 10.82, 1.77], "O101": [0.57, 3.51, 10.37], "O105": [2.9, 5.52, 8.29]}}, {"charge": "0", "unpaired_electrons": 0, "carriers": "on or beside the defect", "lowest_of_the_charges_tried_at_fermi_levels": "above 4.28 eV and below 4.88 eV", "formation_energy_in_hse06_ev": 6.37, "formation_energy_in_r2scan_ev": 6.68, "shortest_new_or_shortened_unbridged_contacts_between_the_films_cations": ["Al4–Al9 at 2.72 Å"], "other_minima": [{"uncorrected_energy_over_this_in_hse06_ev": 0.96, "unpaired_electrons": 2, "carriers": "some trapped elsewhere in the film"}], "unpaired_electrons_tried_in_either_method": [0, 2], "starts": {"HSE06": 3, "r²SCAN": 32}, "largest_force_ev_per_angstrom": 0.035, "relaxed_positions_of_atoms_that_moved_over_0.15_angstrom": {"Al6": [6.3, 3.76, 6.1], "Al9": [3.01, 6.15, 10.38], "Al11": [7.26, 8.23, 4.08], "Al13": [8.03, 1.14, 5.53], "Al17": [1.1, 5.82, 1.55], "Al18": [8.53, 11.8, 2.41], "Hf29": [10.12, 8.97, 2.73], "Hf30": [9.3, 9.29, 6.0], "O44": [2.59, 6.72, 1.11], "O55": [8.42, 1.47, 7.24], "O57": [5.99, 2.73, 0.96], "O58": [9.95, 11.19, 5.9], "O72": [0.65, 7.28, 2.47], "O79": [6.43, 2.11, 5.57], "O82": [8.51, 9.57, 3.86], "O93": [1.24, 7.76, 9.53], "O98": [7.68, 8.08, 5.84], "O99": [4.44, 6.85, 9.56], "O105": [3.06, 5.56, 7.94], "O108": [1.41, 0.89, 7.31], "O110": [3.99, 4.51, 0.52]}}, {"charge": "−1", "unpaired_electrons": 1, "carriers": "some trapped elsewhere in the film", "lowest_of_the_charges_tried_at_fermi_levels": "above 4.88 eV and below 5.20 eV", "formation_energy_in_hse06_ev": 11.26, "formation_energy_in_r2scan_ev": 11.21, "correction_included_in_hse06_ev": 0.2, "shortest_new_or_shortened_unbridged_contacts_between_the_films_cations": ["Al4–Al9 at 2.68 Å"], "atoms_with_most_spin": [{"atom": "Hf33", "spin": 0.45, "from_where_the_vacancy_was_made_angstrom": 5.6, "bonds": "O at 1.99, O at 2.00, O at 2.06, O at 2.06, O at 2.77 Å"}, {"atom": "Al13", "spin": 0.19, "from_where_the_vacancy_was_made_angstrom": 7.8, "bonds": "O at 1.81, O at 1.83, O at 1.86, O at 1.88, O at 2.09 Å"}], "other_minima": [{"uncorrected_energy_over_this_in_hse06_ev": 0.58, "unpaired_electrons": 1, "carriers": "on or beside the defect"}], "unpaired_electrons_tried_in_either_method": [1], "starts": {"HSE06": 2, "r²SCAN": 21}, "largest_force_ev_per_angstrom": 0.029, "relaxed_positions_of_atoms_that_moved_over_0.15_angstrom": {"Al1": [6.13, 1.28, -0.06], "Al4": [1.88, 4.47, 8.65], "Al9": [3.07, 6.14, 10.38], "Al11": [7.28, 8.18, 4.07], "Al13": [7.99, 1.21, 5.45], "Al17": [1.11, 5.82, 1.52], "Al18": [8.49, 11.75, 2.21], "Hf33": [9.87, 2.72, 3.87], "O44": [2.61, 6.74, 1.08], "O55": [8.37, 1.44, 7.22], "O57": [5.99, 2.7, 0.95], "O58": [9.95, 11.23, 5.83], "O61": [-0.09, 8.41, 4.67], "O68": [10.64, 3.1, 5.67], "O72": [0.67, 7.27, 2.45], "O75": [0.85, 1.59, 3.67], "O77": [8.34, 1.36, 3.6], "O79": [6.37, 2.12, 5.54], "O80": [9.19, 2.22, 1.23], "O82": [8.55, 9.47, 3.84], "O84": [6.96, 11.24, 1.5], "O91": [1.73, 3.75, 6.98], "O93": [1.21, 7.8, 9.52], "O98": [7.7, 8.09, 5.84], "O99": [4.5, 6.87, 9.59], "O105": [3.09, 5.64, 7.97], "O108": [1.44, 0.9, 7.31], "O110": [4.02, 4.5, 0.5]}}, {"charge": "−2", "unpaired_electrons": 0, "carriers": "on or beside the defect", "lowest_of_the_charges_tried_at_fermi_levels": "above 5.20 eV", "formation_energy_in_hse06_ev": 16.45, "formation_energy_in_r2scan_ev": 15.13, "correction_included_in_hse06_ev": 0.4, "shortest_new_or_shortened_unbridged_contacts_between_the_films_cations": ["Al9–Al17 at 2.52 Å", "Al4–Hf41 at 2.83 Å", "Al4–Al9 at 2.86 Å"], "other_minima": [{"uncorrected_energy_over_this_in_hse06_ev": -0.33, "unpaired_electrons": 0, "carriers": "some trapped elsewhere in the film"}], "unpaired_electrons_tried_in_either_method": [0], "starts": {"HSE06": 3, "r²SCAN": 29}, "largest_force_ev_per_angstrom": 0.026, "relaxed_positions_of_atoms_that_moved_over_0.15_angstrom": {"Al2": [2.2, 8.28, 2.14], "Al3": [8.34, 2.72, 8.42], "Al4": [1.88, 4.73, 8.56], "Al5": [4.84, 7.82, 1.96], "Al9": [2.91, 6.2, 10.79], "Al10": [5.91, 10.56, 2.5], "Al11": [7.22, 8.25, 4.09], "Al13": [8.02, 1.42, 5.42], "Al14": [8.74, 5.93, 2.16], "Al16": [3.99, 10.32, 10.95], "Al17": [0.94, 5.62, 1.51], "Al18": [8.65, 11.82, 2.48], "Al19": [5.56, 7.98, 9.74], "Al22": [3.23, 4.05, 3.02], "Al23": [4.02, 8.27, 4.81], "Al24": [6.03, 8.06, 6.61], "Al25": [4.68, 5.54, 8.26], "Hf31": [7.19, 10.56, 8.49], "Hf33": [10.46, 3.1, 3.41], "Hf35": [3.56, 1.03, 8.3], "Hf39": [5.08, 0.55, 5.48], "Hf40": [1.91, 1.89, 5.53], "Hf41": [2.28, 3.19, 0.3], "O44": [3.28, 7.07, 1.36], "O45": [7.32, 1.5, 9.25], "O50": [2.65, 7.59, 5.59], "O52": [7.45, 10.78, 6.07], "O55": [8.84, 1.86, 6.91], "O57": [5.87, 2.63, 0.83], "O60": [13.21, 9.51, 0.72], "O62": [5.38, 0.41, 7.47], "O63": [3.15, 10.15, 9.28], "O64": [6.06, 6.5, 7.53], "O66": [4.99, 0.56, 9.95], "O68": [10.77, 3.22, 5.34], "O69": [4.97, 9.38, 5.81], "O70": [3.16, 0.4, 4.49], "O71": [7.79, 4.67, 1.27], "O73": [6.01, 8.85, 8.26], "O74": [3.64, 8.62, 3.16], "O75": [1.03, 1.52, 3.59], "O77": [8.76, 1.67, 3.8], "O78": [3.08, 2.43, 9.54], "O79": [6.42, 2.22, 5.51], "O80": [9.32, 2.31, 1.4], "O81": [0.28, 5.45, 8.18], "O82": [8.51, 9.59, 3.8], "O84": [7.19, 11.36, 1.57], "O85": [5.21, 3.92, 3.04], "O86": [10.08, 5.32, 1.13], "O87": [3.76, 1.81, 6.42], "O92": [3.67, 5.62, 3.93], "O93": [1.13, 7.86, 9.62], "O94": [8.11, 6.81, 3.63], "O95": [2.81, 3.46, 4.67], "O98": [7.63, 8.15, 5.87], "O99": [4.3, 6.72, 9.72], "O101": [0.25, 3.35, 10.77], "O102": [1.66, 1.12, 0.84], "O103": [1.37, 4.17, 2.55], "O105": [3.01, 5.89, 7.73], "O106": [7.65, 9.59, 10.14], "O108": [1.58, 0.92, 7.34], "O109": [4.32, 10.84, 1.82], "O110": [3.81, 4.53, 0.94]}}]}